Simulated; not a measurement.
{"formula": "MnSiN2", "space_group": "Pna2_1", "property": "altermagnetism and spin splitting", "method": {"name": "r²SCAN", "program": "dft", "known_error": "Its classing of a given order agreed with a second analysis for all 137 antiferromagnets in our tests, and r²SCAN overstated the largest splitting by 40% in the one metal that we set against photoemission (Yang et al., arXiv:2405.12575)."}, "notes": ["A mean splitting is over a k-mesh with points where symmetry allows no splitting, which in our tests made it typically 5% too low, and can hide most of a small one.", "The search can miss an order that alternates from cell to cell, which would be no altermagnet. In our tests on 166 altermagnets that such a search had put below all other sorts of order, a missed one cut that lead by over 25% in a quarter of them, and lay below the altermagnet in two.", "The remaining notes are on the crystal's structure and ground state.", "A real form can lie above another if it is made at high pressure or temperature. DFT can also misrank two forms, as r²SCAN puts rutile above anatase, and hcp Co above bcc.", "r²SCAN can choose the wrong magnetic order, or give one to a crystal that really has none."], "caution": "The crystal's structure or ground state is in some doubt; see the notes after the results.", "structure": {"cell": {"a": 5.234, "b": 6.446, "c": 5.074}, "sites": [["Mn", "4a", 0.077, 0.1252, 0], ["Si", "4a", 0.0692, 0.6249, 0.0028], ["N", "4a", 0.0511, 0.5926, 0.3441], ["N", "4a", 0.1112, 0.1579, 0.413]], "relaxed_in": "r²SCAN", "starting_structure": "a measured one from the Crystallography Open Database"}, "values": {"is_altermagnet": true, "largest_spin_moment_within_a_sphere_μB": 3.87, "wave_type": "d", "mean_splitting_in_the_top_1_eV_of_filled_states_eV": 0.024, "mean_splitting_in_the_bottom_1_eV_of_empty_states_eV": 0.024, "largest_splitting_in_those_filled_states_eV": 0.146, "is_clearly_below_other_sorts_of_order": true, "best_other_order_less_best_altermagnet_meV_per_magnetic_atom": 34}, "ground_state": {"method": "r²SCAN", "program": "dft", "energy_above_hull_meV_per_atom": 7, "magnetic_order": "antiferromagnetic"}, "notes_on_the_results": {"notes": ["In the calculated order, spins are opposed in all of the Mn–Mn pairs at 3.07 Å and in all at 3.11 Å. The real crystal's pattern can be another.", "It is an altermagnet, of d-wave type. No translation or inversion takes one spin's atoms to the other's, but a twofold screw rotation does. So the two spins' bands are split, with a sign that changes across two surfaces through Γ. Of the orders that were searched, the best that isn't an altermagnet lies 34 meV per Mn higher. That compares the best order of each sort on the structure and k-points of the search's rougher runs, and so leaves out what each gains by relaxing.", "The splittings leave out spin–orbit coupling, and are between each band and the same band of the other spin at its k-point. The largest splitting found in the top 1 eV of the filled states is 0.15 eV, between −1.08 and −0.93 eV from the valence top, at a point near k = (0, 0.2, 0.33). Bands are paired in order of energy, which understates a splitting where they cross. Here k is in the reciprocal axes of the conventional cell.", "The remaining notes are on the crystal's structure and ground state.", "The crystal lies 7 meV per atom above another structure of this formula, one from our own calculations in space group I-42d.", "Without a U, the gap in r²SCAN of a compound with moments on an open d shell can be several times too narrow."]}}